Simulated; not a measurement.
{"formula": "MgSeO3", "space_group": "Pnma", "property": "barrier to an ion's migration", "of": {"ion": "Mg", "charge": 2, "mechanism": "vacancy", "path": "the easiest that leads in all three directions"}, "method": {"name": "r²SCAN in a supercell, on paths from nudged elastic bands in the learned potential PET-MAD", "program": "The DFT code, with UPET 0.3.1 and ASE 3.30 for the paths", "known_error": "For doubly charged ions in crystals without moments we have compared only four barriers with measurements, which plain r²SCAN missed by 0.1 to 0.3 eV, three of them too low."}, "notes": ["The barrier is the least energy, above the lowest form of one isolated vacancy, at which the hops that were found join into one network in three directions. The energy to make the vacancy, its binding to other defects, and zero-point motion are left out.", "The supercell has 80 atoms and repeats every 10.0 Å, with the crystal's lattice held. The vacancy is made by removing Mg²⁺, against a uniform background charge, so no polaron goes with it.", "The potential's own figures and the size corrections come from structures that the learned potential PET-MAD relaxed and DFT didn't. The potential was trained on r²SCAN, and has no notion of charge.", "Each energy has its own size correction, for the strain between the defect and its periodic copies, which the potential finds in a cell of 320 atoms. By a sum over point charges, the charge's interaction with its copies makes the barrier too high by about 0.7 eV divided by the static permittivity, which wasn't calculated.", "The search follows a limited number of forms and hops, and can miss a lower path.", "Fixed settings of the search for hops, unless a run says otherwise: BFGS relaxes the defect's forms to 0.015 eV/Å or for 150 steps, whichever comes first. Each hop is first relaxed halfway along, in up to 5 of the roomiest ways past the atoms in between. Only hops that may bear on a barrier, and a few more, get a band, by one of those ways. Another way gets one only if its middle lies below that band's top, so a lower way can be missed. A band starts with 5 to 9 images between its ends, and has springs of 1 eV/Å² and the improved tangent. FIRE moves it to 0.3 eV/Å or for 25 steps, and then, with its top image climbing and looser limits for the others, to 0.04 eV/Å or for 80 steps. A band that passes a resting place is split there. A top image that hasn't settled is then moved on its own, by BFGS. A hop is given up if its ends relax to other places, if over 0.12 eV/Å is left on its top image, or if an atom jumps over 2.2 Å between images. In a larger cell BFGS relaxes each form and saddle to 0.01 eV/Å or for 110 steps, with a saddle kept from moving along its unstable mode, or along its band if none is found. It counts as lost there if its fastest atom's distance to one of its 4 nearest neighbours changes by over 0.3 Å. Any band still running 120 minutes into the search is stopped, and so is any relaxation at 180 minutes.", "Fixed settings of the denser bands in PET-MAD: up to 12 hops that still have no saddle, and may decide the easiest path or the barrier that was asked for, get such bands from two starts, and keep the lower. Those have 7 to 35 images between their ends, whatever number the run has set, and springs of 5 eV/Å². FIRE moves them whole for up to 250 steps, and only then do their top images climb, by BFGS. They are given up 220 minutes into the search, and in this potential the search's other two limits on time are 180 minutes longer than usual.", "Fixed settings of DFT's correction of a hop: it takes up to 10 quasi-Newton steps, which start from the potential's force constants and move no atom over 0.2 Å. They end once the next is predicted to change the energy by under 0.02 eV, or 0.06 after the last that is allowed, and that change is added. A saddle whose first forces reach 0.15 eV/Å (rms) is also tested by a step off it, if any step is left.", "The remaining notes are on the crystal's structure and ground state.", "A real form can lie above another if it is made at high pressure or temperature. DFT can also misrank two forms, as r²SCAN puts rutile above anatase, and hcp Co above bcc.", "The gap in r²SCAN is typically 20 to 30% too narrow, by our tests."], "caution": "The crystal's structure or ground state is in some doubt; see the notes after the results.", "structure": {"cell": {"a": 5.933, "b": 7.663, "c": 5.004}, "sites": [["Mg", "4a", 0, 0, 0], ["Se", "4c", 0.0224, 0.25, 0.4819], ["O", "4c", 0.0691, 0.25, 0.8208], ["O", "8d", 0.1825, 0.0787, 0.3619]], "relaxed_in": "r²SCAN", "starting_structure": "a calculated one from the Materials Project"}, "values": {"barrier_in_all_three_directions_eV": 2.29, "hops_calculated_in_DFT": [{"between": "two Mg sites", "length_Å": 3.88, "direction": "along ⟨101⟩", "saddle_above_the_lowest_form_eV": 1.97}, {"between": "two Mg sites", "length_Å": 3.83, "direction": "along b", "saddle_above_the_lowest_form_eV": 2.29}], "neighbours_of_the_moving_ion": {"at_the_limiting_saddle": "3 O at 1.86 to 2.00 Å and 2 Se at 2.53 to 2.57 Å", "nearest_other_atom_there": "O at 2.57 Å", "nearest_O_there_had_they_not_moved": "1.54 to 1.84 Å", "nearest_O_when_it_is_on_its_lattice_site": "6 at 2.09 to 2.19 Å"}, "size_correction_in_the_barrier_eV": -0.04, "by_the_learned_potential_alone": {"barrier_in_all_three_directions_eV": 2.27, "energies_along_the_limiting_hop_without_size_correction_eV": [0.01, 0.55, 1.59, 2.21, 2.31, 2.21, 1.59, 0.55, 0.01], "limiting_hop_bows_by_Å": 0.7}}, "ground_state": {"method": "r²SCAN", "program": "dft", "energy_above_hull_meV_per_atom": 37, "magnetic_order": "none"}, "notes_on_the_results": {"notes": ["On the potential's vacancy and saddle, r²SCAN found forces of 0.19 eV/Å (rms). Relaxing them in r²SCAN moved atoms by up to 0.08 Å. That took 1 step for the vacancy and 1 step for the saddle.", "Of 5 candidate hops, the potential has a finished band for 2. Those with no finished band include one of 5.45 Å along ⟨111⟩, whose roughly relaxed middle lies at 4.37 eV.", "The easiest path, which crosses the crystal in the ac plane, takes 1.97 eV, by a calculation that rests partly on structures which only the potential relaxed.", "In the supercell the potential has 2.07 eV for the saddle that limits its own easiest path, and on the same structures, with no atom moved, a second potential, PET-OMat, has 2.26 eV.", "The remaining notes are on the crystal's structure and ground state.", "The crystal lies 37 meV per atom above another structure of this formula, one built by analogy with a form of NiSeO₃, in space group C2/c."]}, "run_times": {"this_property": ["The learned potential PET-MAD, relaxations and nudged elastic bands for a vacancy's hops, then single points of the smaller cell in PET-OMat (79 atoms, at least 2 paths, minima and saddles relaxed again with 319 atoms): 8.3 min on 16 vCPUs (AMD EPYC).", "The learned potential PET-MAD, finite-difference Hessian to precondition DFT's steps, 3 runs (79 atoms): 74 to 99 s each on 4 vCPUs (AMD EPYC), summing to 4.1 min.", "r²SCAN single point, 8 runs (79 atoms, 1 k-point, charged cell): 18 to 23 s each on 4 vCPUs, summing to 2.6 min.", "Together these used 2.7 vCPU-hours."]}}